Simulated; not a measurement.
{"formula": "RbNaInI6", "space_group": "P1", "property": "electric field gradients and quadrupole couplings", "method": {"name": "r²SCAN+rVV10", "program": "dft", "known_error": "In our tests on 74 crystals, 83 quadrupole couplings of various elements lay typically 10% from the measured ones, and within 25% four times in five, though small ones can be far off."}, "notes": ["The gradients are for atoms at rest. Vzz is the tensor's principal value of largest size. A coupling is the size of eQVzz/h, for the isotope's tabulated quadrupole moment Q (Stone, IAEA, INDC(NDS)-0833, 2021). A site's number counts its element's sites in the structure's order.", "Spin–orbit coupling is left out, which can move the gradients at and beside In and I. In our tests it moved some heavy elements' by next to nothing, and Bi's in Bi₂Se₃ by over half."], "caution": "Some of these results are doubtful; see the notes after them.", "values": {"sites": {"Rb": {"Vzz_1e21_V_per_m2": 2.63, "asymmetry": 0.29, "isotope": "87Rb", "quadrupole_coupling_size_MHz": 8.49, "highest_NQR_line_MHz": 4.3}, "Na": {"Vzz_1e21_V_per_m2": -0.64, "asymmetry": 0.4, "isotope": "23Na", "quadrupole_coupling_size_MHz": 1.62, "highest_NQR_line_MHz": 0.83}, "In": {"Vzz_1e21_V_per_m2": -6.85, "asymmetry": 0.29, "isotope": "115In", "quadrupole_coupling_size_MHz": 128, "highest_NQR_line_MHz": 21.2}, "I1": {"Vzz_1e21_V_per_m2": 65.6, "asymmetry": 0.03, "Vzz_axis": "along a (towards a neighbouring I)", "isotope": "127I", "quadrupole_coupling_size_MHz": 1091, "highest_NQR_line_MHz": 327}, "I2": {"Vzz_1e21_V_per_m2": 45.9, "asymmetry": 0.26, "Vzz_axis": "along a (towards a neighbouring In)", "isotope": "127I", "quadrupole_coupling_size_MHz": 764, "highest_NQR_line_MHz": 226}, "I3": {"Vzz_1e21_V_per_m2": 58.8, "asymmetry": 0.04, "Vzz_axis": "towards a neighbouring In", "isotope": "127I", "quadrupole_coupling_size_MHz": 977, "highest_NQR_line_MHz": 293}, "I4": {"Vzz_1e21_V_per_m2": 49.5, "asymmetry": 0.04, "Vzz_axis": "towards a neighbouring In", "isotope": "127I", "quadrupole_coupling_size_MHz": 823, "highest_NQR_line_MHz": 247}, "I5": {"Vzz_1e21_V_per_m2": 68.6, "asymmetry": 0.03, "Vzz_axis": "along a (towards a neighbouring I)", "isotope": "127I", "quadrupole_coupling_size_MHz": 1142, "highest_NQR_line_MHz": 342}, "I6": {"Vzz_1e21_V_per_m2": 62.1, "asymmetry": 0.12, "Vzz_axis": "towards a neighbouring In", "isotope": "127I", "quadrupole_coupling_size_MHz": 1033, "highest_NQR_line_MHz": 309}}}, "structure": {"cell": {"a": 6.6, "b": 7.548, "c": 8.073, "alpha": 95.16, "beta": 90.14, "gamma": 64.21}, "sites": [["Rb", "1a", 0, 0, 0], ["Na", "1a", 0.3304, 0.3835, 0.6197], ["In", "1a", 0.7124, 0.7693, 0.4477], ["I", "1a", 0.0082, 0.4963, 0.9666], ["I", "1a", 0.1257, 0.7799, 0.4555], ["I", "1a", 0.4778, 0.0468, 0.2373], ["I", "1a", 0.5147, -0.028, 0.7495], ["I", "1a", 0.5079, 0.4983, 0.9667], ["I", "1a", 0.8119, 0.3793, 0.4481]], "relaxed_in": "r²SCAN+rVV10", "starting_structure": "a calculated one from the Alexandria database"}, "ground_state": {"method": "r²SCAN+rVV10", "program": "dft", "energy_above_hull_meV_per_atom": 38, "magnetic_order": "none"}, "notes_on_the_results": {"notes": ["By Löwdin's projections, I1's p orbital along the axis of Vzz holds 1.49 electrons, and the two across it 1.93 each on average; I5's p orbital along the axis of Vzz holds 1.48 electrons, and the two across it 1.94 each on average; I6's p orbital along the axis of Vzz holds 1.48 electrons, and the two across it 1.91 each on average. These counts move charge from anions to cations, so they compare only between sites with like neighbours, and to about 0.03 electron. In our tests such counts followed large changes of a gradient, but not always those of about 10%.", "At Rb, Na and In, a coarser mesh of k-points may change the gradient by up to a quarter, or by 0.04 × 10²¹ V/m² where it is small.", "The remaining notes are on the crystal's structure and ground state.", "The crystal's relaxation moved far from the starting structure.", "In our runs, under 1% of the halogen-rich crystals that began from a measured structure were metals without moments. So the real crystal may distort, split its valences or take moments, and have a gap, though HSE06 seldom opened one in such a metal's own structure."]}, "run_times": {"this_property": ["r²SCAN+rVV10 single point with electric field gradients, 2 runs (9 atoms): 56 s (1,188 k-points) and 79 s (560 k-points) on 16 vCPUs.", "r²SCAN+rVV10 single point (9 atoms, 252 k-points): 23 s on 16 vCPUs (AMD EPYC).", "Together these used 42 vCPU-minutes."]}}